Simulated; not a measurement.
{"formula": "V3O5F", "space_group": "Pm", "property": "effective masses", "method": {"name": "r²SCAN+U without spin–orbit coupling or phonons, as the bare bands' conductivity masses, averaged over each edge's carriers at 300 K", "program": "The DFT code and BoltzTraP2 26.3.1"}, "notes": ["A carrier's mass is the harmonic mean over directions.", "The distance to the next band is the least at one k-point, among the states within 0.1 eV of the edge.", "A density-of-states mass is that of one band with both spins which would hold as many carriers.", "The moments are held in their order, which a real crystal may have lost at 300 K. Another order, even of nearly the same energy, can halve or double a heavy mass.", "These masses can depend strongly on the U, and with the same U two codes differed by a quarter in one of our tests. Real carriers in such a crystal may hop as small polarons, which are left out.", "Coordinates of k are in the reciprocal axes of the conventional cell.", "The remaining notes are on the crystal's structure and ground state.", "In our tests on oxides, the gap in r²SCAN with a U missed measured ones by 0.5 eV on average, and was about as often too wide as too narrow.", "r²SCAN+U can choose the wrong magnetic order, or give one to a crystal that really has none."], "caution": "Some of these results are doubtful; see the notes after them.", "structure": {"cell": {"a": 6.362, "b": 3.003, "c": 10.106, "beta": 108.27}, "sites": [["V", "1a", 0, 0, 0], ["V", "1a", 0.326, 0, 0.6525], ["V", "1a", 0.6417, 0, 0.3007], ["V", "1b", 0.1564, 0.5, 0.3266], ["V", "1b", 0.4567, 0.5, 0.9766], ["V", "1b", 0.8349, 0.5, 0.6733], ["O", "1a", 0.073, 0, 0.1976], ["O", "1a", 0.2079, 0, 0.4586], ["O", "1a", 0.4118, 0, 0.8479], ["O", "1a", 0.55, 0, 0.1202], ["O", "1a", 0.8731, 0, 0.7928], ["O", "1b", 0.1033, 0.5, 0.6563], ["O", "1b", 0.1799, 0.5, 0.9929], ["O", "1b", 0.4452, 0.5, 0.3243], ["O", "1b", 0.515, 0.5, 0.6511], ["O", "1b", 0.8413, 0.5, 0.3273], ["F", "1a", 0.7446, 0, 0.5274], ["F", "1b", 0.7803, 0.5, 0.9926]], "relaxed_in": "r²SCAN+U (U = 1 eV on V)", "starting_structure": "a calculated one from the Materials Project"}, "values": {"electron_mass_mₑ": 2.3, "electron_masses_by_direction_mₑ": {"along a": 1.1, "along b": 3.0, "normal to the ab plane": 16}, "electron_density_of_states_mass_mₑ": 2.6, "effective_density_of_conduction_states_at_300_K_per_cm3": 1.1e+20, "conduction_bottom_at": "near k = (0.46, 0.5, −0.21)", "distance_to_the_next_conduction_band_of_its_spin_eV": 0.04, "distance_to_the_conduction_bottom_of_the_other_spin_eV": 1.02, "hole_mass_mₑ": 3.3, "hole_masses_by_direction_mₑ": {"at 13° from a": 2.2, "along b": 4.0, "at 13° from the normal to the ab plane": 5.0}, "hole_density_of_states_mass_mₑ": 3.6, "effective_density_of_valence_states_at_300_K_per_cm3": 1.7e+20, "valence_top_at": "near k = (0.5, 0.21, 0.01)", "distance_to_the_next_valence_band_of_its_spin_eV": 0.1, "distance_to_the_valence_top_of_the_other_spin_eV": 1.73}, "ground_state": {"method": "r²SCAN+U", "program": "dft", "energy_above_hull_meV_per_atom": 18, "magnetic_order": "ferromagnetic"}, "notes_on_the_results": {"notes": ["HSE06 puts the conduction bottom at zone-boundary point k = (0.5, 0.5, −0.5), so the electrons' masses may differ from these.", "HSE06 puts the valence top at zone-boundary point k = (0, 0.5, 0.5), so the holes' masses may differ from these.", "The gap of these bands, 0.15 eV, is well under HSE06's, 0.90, but HSE06 can overstate the gaps of such compounds, so either may be the nearer.", "The real crystal may be a metal, without these band edges.", "The remaining notes are on the crystal's structure and ground state.", "The crystal lies 18 meV per atom above another structure of this formula, one from the Materials Project in space group Pmn2_1."], "on_the_method": {"known_error": "We have no test on magnets or on bands as narrow as its holes', whose masses depend strongly on the functional and the U, and whose real carriers often hop as small polarons."}}, "run_times": {"this_property": ["r²SCAN+U single point with band energies, 6 runs (18 atoms, 192 k-points, spin-polarised): from 14 s (bands at 2 k-points) to 78 s (bands at 320 k-points) on 16 vCPUs (AMD EPYC), summing to 4.9 min.", "BoltzTraP2, band interpolation and Boltzmann transport (18 atoms, 8 bands, 593 irreducible k-points): 11 s on 4 vCPUs (AMD EPYC).", "Together these used 79 vCPU-minutes."]}}